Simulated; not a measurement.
{"formula": "Sc4C2SbTe", "space_group": "P-6m2", "property": "optical response and colour of a metal", "method": {"name": "r²SCAN", "program": "dft", "known_error": "In our tests on 21 metals, its reflectance near 633 nm missed the measured one by 4 percentage points in the median, but by 19 to 28 in copper, TiN and AuAl₂, and in an earlier test by 38 in VN."}, "notes": ["The spectrum is that of independent particles, without local fields or spin–orbit coupling. The free electrons' damping isn't calculated, but taken as 0.1 eV. The transitions between bands are smeared by 0.1 eV, and their lifetimes, which would smooth peaks and dips, are left out.", "A reflectance is a flat surface's at normal incidence, and the colour is that of its mirror reflection in daylight. They and ε are means over polarisations. The film is free-standing and has that mean ε, and the sunlight is AM1.5G. The sphere is far smaller than the wavelength, and a value for a range is a mean over photon energy. The dip is the lowest clear local minimum from 390 to 750 nm, and its place is only rough.", "The lowest plasmon is taken as the first energy at which ε₁ rises through zero with an ε₂ under 2, or under 5 if that zero is sharp. The strongest peak of energy loss can lie far higher."], "values": {"unscreened_plasma_energy_of_free_electrons_eV": 3.68, "least_unscreened_plasma_energy_over_polarisations_eV": 0.4, "polarisation_of_plasmon_and_onset": "across c", "lowest_plasmon_eV": 6.14, "interband_onset_eV": null, "reflectance_percent": {"450 nm": 37, "550 nm": 45, "633 nm": 41, "650 nm": 40}, "permittivity_at_633_nm": {"ε1": 7.4, "ε2": 12}, "dip_in_reflectance": {"wavelength_nm": 670, "reflectance_percent": 40}, "interband_ε2": {"0.5 eV": 19, "0.75 eV": 43, "1 eV": 23, "1.25 eV": 13, "1.5 eV": 9.5, "2 eV": 13, "3 eV": 8.2, "5 eV": 7.8}, "colour_CIELAB": {"L*": 72, "a*": -5, "b*": 7, "C*": 8}, "sunlight_absorbed_by_an_opaque_piece_percent": 50, "daylight_through_a_10_nm_film_percent": 33, "width_of_hyperbolic_range_eV": 0.22, "absorption_of_a_small_sphere_in_water_um2_per_um3": {"400 to 700 nm": 20, "700 to 1350 nm": 7.4}, "mean_interband_ε2_from_800_to_2500_nm": 24}, "structure": {"cell": {"a": 3.494, "c": 13.709}, "sites": [["Sc", "2g", 0, 0, 0.3412], ["Sc", "2h", "1/3", "2/3", 0.168], ["C", "2i", "2/3", "1/3", 0.2555], ["Sb", "1a", 0, 0, 0], ["Te", "1d", "1/3", "2/3", 0.5]], "relaxed_in": "r²SCAN", "starting_structure": "a calculated one from the Open Quantum Materials Database"}, "ground_state": {"method": "r²SCAN", "program": "dft", "energy_above_hull_meV_per_atom": 15, "magnetic_order": "none"}, "notes_on_the_results": {"notes": ["The free electrons' plasma energy is 3.68 eV (4.5 across c and 0.4 along c). The plasmon is given for light polarised across c, where the crystal conducts best. That polarisation's ε₁ first rises through zero at 0.52 eV, but with an ε₂ of 42 that is too damped to count as a plasmon. The lowest zero that is sharp, or has little loss, is the plasmon at 6.14 eV. By axis, the lowest plasmons are: 6.14 eV (a zero at 0.52 eV is too damped) across c and none under 8 eV (a zero at 4.67 eV is too damped) along c.", "Up to 8 eV, the mean ε₂ of the transitions between bands has local peaks of 54 at 0.7 eV, 14 at 2.2 eV, 12 at 4.3 eV and 8.2 at 6.8 eV. For light polarised across c, the ε₂ of the transitions between bands is already over 1 at 0.3 eV, the lowest energy that is looked at, so no onset is given. A clear window, in which it stays under 1 just above the plasmon, is looked for only where the plasmon lies under 5 eV.", "At 633 nm, depending on the polarisation, it reflects 38% across c and 46% along c, a contrast of 8 points.", "Between 0.5 and 5 eV, a small sphere of it in water absorbs with its most prominent peak at 1.69 eV, where its cross-section for each volume is 18 μm² per μm³ and ε is −3.1 + 7.3i for the polarisation that absorbs most. By 5 eV that cross-section has risen further, to 51. The sphere's plasmon needs ε₁ near −3.5 and a small ε₂.", "From 1.16 eV to 1.38 eV the crystal is hyperbolic: ε₁ is negative for one polarisation and positive for another, and in both larger in size than ε₂. The loss matters least at 1.24 eV, where ε is −19 + 16i across c and 18 + 8.4i along c. Its lower end is set by the negative ε₁, and just beyond it ε is −23 + 24i across c. Its upper end is set by the negative ε₁, and just beyond it ε is −12 + 12i across c."]}, "run_times": {"this_property": ["r²SCAN single point with independent-particle optics (8 atoms, 588 k-points, 106 bands, k·p interpolation between the k-points): 79 s on 4 vCPUs (AMD EPYC)."]}}